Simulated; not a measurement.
{"reaction": "Ti(NMe2)3(iPr-amd) → Ti(NMe2)3 + iPr-amd", "what": "Loss of iPr-amd from (N,N'-diisopropylacetamidinato)tris(dimethylamido)titanium as a radical, in the gas", "ligands": {"NMe2": "dimethylamido", "iPr-amd": "N,N'-diisopropylacetamidinato"}, "about": "Each species is calculated as one uncharged molecule in vacuum, in its lowest form found, whatever its form in a real solid, liquid or vapour. Molecules are chosen to fill series, and some have never been made.", "series": ["Loss of iPr-amd from M(NMe2)3(iPr-amd) as a radical, in the gas", "Loss of X from Ti(NMe2)3X as a radical, in the gas"], "method": {"program": "The DFT code, in Gaussian basis sets, with all electrons and scalar relativity (X2C).", "structures": "Shapes, conformers and spins were searched with the learned potential OrbMol-v2. The lowest few of each spin were then relaxed in PBE0-D3(BJ), which also gave the harmonic vibrations. That used x2c-TZVPPall on C and H, and the energies' basis on other atoms.", "energies": "Single points on those structures, each with a search for lower electronic states, in x2c-TZVPPall (quadruple zeta from K on) with added diffuse functions, and with no counterpoise correction. Open shells are unrestricted, and so is a singlet where that lowers it. Each species has the spin that is lowest in ωB97M-V, which is the main method. ωB97M(2) is a double hybrid. Its second-order term can fail badly for a partly filled d shell, above all in the first row.", "thermal_terms": "An ideal gas at 1 bar, of rigid rotors with PBE0-D3(BJ)'s unscaled harmonic vibrations. The entropy of modes under about 100 cm⁻¹ is damped by Grimme's formula. Only one conformer counts, so entropies and free energies of floppy molecules are rough. All the methods share these terms, and the spin–orbit shift.", "charges_and_bond_orders": "Intrinsic charges and spin populations come from the DFT code's own form of intrinsic atomic orbitals, and bond orders are Wiberg–Mayer indices in similar orbitals.", "spin_orbit_coupling": "Only degenerate radicals' first-order lowering is counted, from their PBE0 orbitals, or for a free atom from the DFT code's built-in PBE atom."}, "check_against_measurements": "This reaction counts as unchecked, as the check had too few cases like it. On 30 measured transition metals' bond enthalpies (nearly all to F, Cl or methyl, and none of them to Zr or Hf), ωB97M-V is off by a mean of 18 kJ/mol (4.8%), and passes the marks that were set beforehand.", "check_of_the_search": "Of 139 random reactions that were searched again, with 2.5 times the effort and other random starts, 0 of 263 species and 2 of 32 saddles came out over 4 kJ/mol lower. The largest fall in a barrier was 41 kJ/mol (13%). The reaction enthalpies moved by a mean of 0.1 kJ/mol (0.04%). That leaves out 1 whose repeat hadn't ended.", "products_less_reactants": {"enthalpy_at_298_K_kJ_per_mol": {"ωB97M-V": 370.7, "PBE0-D3(BJ)": 366.6, "r²SCAN-D4": 371.9, "ωB97M(2)": 399.9}, "agreement": "The 4 values agree on its sign. They span 33 kJ/mol, or 9% of ωB97M-V's.", "its_parts_kJ_per_mol": {"ωB97M-V electronic energy": 381.1, "spin–orbit shift": 0.0, "PBE0-D3(BJ) zero-point energy": -12.6, "heating to 298 K": 2.1}, "PBE0-D3(BJ)_entropy_at_298_K_J_per_mol_K": 232, "ωB97M-V_Gibbs_energy_at_1_bar_kJ_per_mol": {"298 K": 302, "500 K": 254, "700 K": 208}, "D3(BJ)_dispersion's_part_of_PBE0's_value_kJ_per_mol": 53.6}, "the_broken_bond_in_PBE0-D3(BJ)": {"ligand": "iPr-amd", "binds": "by 2 of its 2 possible donor atoms", "distances_Å": {"Ti–N": [2.075, 2.236]}, "sum_of_those_bonds'_orders": 0.87, "ligand's_intrinsic_charge_e": -0.4, "ligand's_Bader_charge_e": -0.63, "electronic_energy_to_part_the_unrelaxed_fragments_kJ_per_mol": 468, "their_relaxation_afterwards_kJ_per_mol": {"the rest": -59, "the ligand": -33}}, "ceilings_on_the_rate": {"method": "A rough ceiling, as no path was searched: the equilibrium constant, times the rate at which the two products would rejoin if every collision of hard spheres 5 Å across did so, and at most kT/h. A barrier to rejoining, a change of spin or the need to line up makes the real rate lower, perhaps by powers of ten. It's the forward rate alone, in the high-pressure limit, so a small molecule at a reactor's pressure can be far slower, and a surface far faster. The rates aren't checked against measurements, and an error of 10 kJ/mol changes one 8-fold at 300 °C. The methods share their entropies, whose error can be tenfold too, and isn't in the spread.", "200 °C": {"log10_of_the_rate_per_s": {"ωB97M-V": -19.1, "PBE0-D3(BJ)": -18.7, "r²SCAN-D4": -19.3, "ωB97M(2)": -22.4}, "spread_across_methods_in_powers_of_ten": 3.7, "in_ωB97M-V": {"set_by": "the products' parting", "ΔH_kJ_per_mol": 369, "log10_of_the_prefactor_of_exp(−ΔH/RT)_per_s": 21.6}}, "300 °C": {"log10_of_the_rate_per_s": {"ωB97M-V": -12.1, "PBE0-D3(BJ)": -11.7, "r²SCAN-D4": -12.2, "ωB97M(2)": -14.7}, "spread_across_methods_in_powers_of_ten": 3.0, "in_ωB97M-V": {"set_by": "the products' parting", "ΔH_kJ_per_mol": 368, "log10_of_the_prefactor_of_exp(−ΔH/RT)_per_s": 21.5}}, "400 °C": {"log10_of_the_rate_per_s": {"ωB97M-V": -7.1, "PBE0-D3(BJ)": -6.8, "r²SCAN-D4": -7.2, "ωB97M(2)": -9.4}, "spread_across_methods_in_powers_of_ten": 2.6, "in_ωB97M-V": {"set_by": "the products' parting", "ΔH_kJ_per_mol": 367, "log10_of_the_prefactor_of_exp(−ΔH/RT)_per_s": 21.3}}}, "species": [{"species": "Ti(NMe2)3(iPr-amd)", "name": "(N,N'-diisopropylacetamidinato)tris(dimethylamido)titanium", "formula": "C14H35N5Ti", "spin": "singlet", "starts_relaxed": {"by the learned potential": 48, "by DFT, until clearly higher": 2}, "in_PBE0-D3(BJ)": {"bonds_to_the_centre": [{"ligand": "NMe2", "count": 1, "distances_Å": {"Ti–N": 1.934}, "bond_order": 0.92, "relaxed_force_constant_N_per_m": 262, "ligand's_intrinsic_charge_e": -0.35}, {"ligand": "NMe2", "count": 1, "distances_Å": {"Ti–N": 1.889}, "bond_order": 1.03, "relaxed_force_constant_N_per_m": 302, "ligand's_intrinsic_charge_e": -0.28}, {"ligand": "NMe2", "count": 1, "distances_Å": {"Ti–N": 1.91}, "bond_order": 0.98, "relaxed_force_constant_N_per_m": 279, "ligand's_intrinsic_charge_e": -0.32}, {"ligand": "iPr-amd", "count": 1, "binds": "by 2 of its 2 possible donor atoms", "distances_Å": {"Ti–N": [2.075, 2.236]}, "sum_of_those_bonds'_orders": 0.87, "ligand's_intrinsic_charge_e": -0.4}], "angles_degrees": {"N–Ti–N": [61, 94, 95, 96, 98, 99, 114, 117, 124, 160]}, "centre's_charge_e": {"intrinsic": 1.34, "Bader": 2.16}, "dipole_moment_D": 2.28, "highest_filled_level_eV": -5.43, "orbital_gap_eV": 4.92, "zero_point_energy_kJ_per_mol": 1286.2, "entropy_at_298_K_J_per_mol_K": 752, "strongest_harmonic_infrared_bands_[cm⁻¹,km/mol]": [[993, 362], [1614, 374], [2954, 379], [2962, 298], [2979, 185]], "atoms_Å": "Ti 0.000 0.000 0.000; C -0.139 -1.911 -2.354; N 0.354 -1.589 -1.043; C 1.160 -2.662 -0.524; H 0.689 -2.114 -3.053; H -0.729 -1.089 -2.757; H -0.771 -2.814 -2.352; H 0.588 -3.597 -0.412; H 1.572 -2.403 0.453; H 2.003 -2.890 -1.195; C 0.132 1.795 -2.392; N -0.634 1.089 -1.408; C -2.053 1.253 -1.564; H -0.064 2.877 -2.358; H -0.104 1.455 -3.412; H 1.200 1.648 -2.228; H -2.595 0.677 -0.810; H -2.357 2.305 -1.461; H -2.396 0.910 -2.552; C 2.920 0.181 -0.435; N 1.819 0.330 0.479; C 2.273 0.641 1.808; H 3.475 1.124 -0.553; H 2.567 -0.130 -1.418; H 3.641 -0.572 -0.083; H 1.433 0.693 2.499; H 2.977 -0.120 2.177; H 2.800 1.608 1.844; C -1.212 -2.938 2.449; C -2.092 -2.025 1.603; C -2.537 -2.719 0.327; N -1.407 -0.787 1.305; C -1.655 0.356 1.957; C -2.801 0.516 2.911; N -0.811 1.300 1.629; C -0.939 2.681 2.034; C -0.256 3.563 1.002; C -0.343 2.918 3.418; H -1.734 -3.863 2.704; H -0.917 -2.442 3.376; H -0.303 -3.196 1.902; H -2.994 -1.803 2.185; H -1.672 -2.961 -0.290; H -3.193 -2.071 -0.258; H -3.074 -3.641 0.555; H -3.741 0.236 2.433; H -2.665 -0.140 3.773; H -2.881 1.538 3.268; H -1.998 2.971 2.067; H -0.718 3.442 0.023; H 0.795 3.284 0.909; H -0.315 4.614 1.292; H -0.806 2.275 4.168; H -0.482 3.957 3.726; H 0.728 2.707 3.409"}}, {"species": "Ti(NMe2)3", "name": "tris(dimethylamido)titanium", "formula": "C6H18N3Ti", "spin": "doublet", "⟨S²⟩_in_ωB97M-V": 0.754, "starts_relaxed": {"by the learned potential": 32, "by DFT, until clearly higher": 1}, "in_PBE0-D3(BJ)": {"bonds_to_the_centre": [{"ligand": "NMe2", "count": 3, "distances_Å": {"Ti–N": 1.912}, "bond_order": 0.94, "relaxed_force_constant_N_per_m": 294, "ligand's_intrinsic_charge_e": -0.37}], "angles_degrees": {"N–Ti–N": [120]}, "centre's_charge_e": {"intrinsic": 1.12, "Bader": 1.73}, "centre's_intrinsic_spin_population": 1.11, "dipole_moment_D": 0.0, "highest_filled_level_eV": -4.65, "orbital_gap_eV": 4.0, "zero_point_energy_kJ_per_mol": 640.9, "entropy_at_298_K_J_per_mol_K": 517, "strongest_harmonic_infrared_bands_[cm⁻¹,km/mol]": [[599, 210], [991, 456], [1292, 172], [2966, 762], [3002, 274]], "atoms_Å": "Ti 0.000 0.000 0.000; C 2.470 1.646 0.042; N 1.031 1.610 0.056; C 0.455 2.928 0.118; H 2.889 0.636 0.031; H 2.859 2.181 -0.837; H 2.869 2.151 0.934; H 0.750 3.463 1.033; H -0.637 2.882 0.096; H 0.770 3.545 -0.736; C -2.789 -0.985 0.243; N -1.807 -0.005 0.630; C -2.342 0.972 1.542; H -2.372 -1.697 -0.473; H -3.659 -0.514 -0.237; H -3.162 -1.555 1.107; H -2.731 0.500 2.455; H -1.574 1.685 1.849; H -3.170 1.542 1.092; C 1.922 -1.640 -1.560; N 0.781 -1.607 -0.683; C 0.298 -2.927 -0.370; H 1.687 -2.147 -2.507; H 2.773 -2.170 -1.108; H 2.254 -0.629 -1.811; H -0.545 -2.882 0.324; H -0.036 -3.466 -1.269; H 1.077 -3.539 0.106"}}, {"species": "iPr-amd", "name": "the neutral radical of the N,N'-diisopropylacetamidinato ligand", "formula": "C8H17N2", "smiles": "CC([N]C(C)C)=NC(C)C", "spin": "doublet", "⟨S²⟩_in_ωB97M-V": 0.785}], "run_times": ["search over shapes, conformers and spins, with the learned potential OrbMol-v2, 3 runs (27 to 55 atoms): 97 to 1,502 s each on 4 vCPUs (AMD EPYC).", "PBE0-D3(BJ) relaxations and vibrations, in the DFT code (55 atoms): 1,182 s on 32 vCPUs (AMD EPYC).", "single points in four functionals, with PBE0's charges and bond orders, in the DFT code (55 atoms): 404 s on 32 vCPUs (AMD EPYC).", "PBE0-D3(BJ) relaxations and vibrations, in the DFT code (28 atoms): 239 s on 16 vCPUs (AMD EPYC).", "single points in four functionals, with PBE0's charges and bond orders, in the DFT code (28 atoms): 211 s on 16 vCPUs (AMD EPYC).", "PBE0-D3(BJ) relaxations and vibrations, in the DFT code (27 atoms): 157 s on 8 vCPUs (AMD EPYC).", "single points in four functionals, with PBE0's charges and bond orders, in the DFT code (27 atoms): 99 s on 8 vCPUs (AMD EPYC).", "PBE0-D3(BJ) single points of the two unrelaxed fragments, in the DFT code (28 atoms): 30 s on 16 vCPUs (AMD EPYC)."]}